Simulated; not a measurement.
{"formula": "ZnGa2Te4", "space_group": "I-4", "property": "point defect", "of": {"defect": "Ga vacancy", "site": ["Ga", "2b", 0, 0, 0.5]}, "method": {"name": "r²SCAN+rVV10 supercell at one k-point, searched from several starting structures in PBEsol, corrected for its size, and set against HSE06's band edges", "program": "VASP 6.6.1, with our DFT code for the band edges and the permittivity, and pydefect 0.10.1 for the correction", "known_error": "This sort of defect wasn't checked systematically, but donors' levels deeper than 0.1 eV were 0.4 eV from measured ones on average, and anion vacancies' 0.6 eV, and localised holes were up to 0.8 eV too deep; formation energies were 0.5 eV off for Schottky and Frenkel pairs, nearly all in halides, and a like calculation of neutral oxygen vacancies was 0.8 eV off."}, "notes": ["Charges from +3 to −3 were calculated, in a supercell of 56 atoms whose images lie 11.9 Å apart. There, at one mean-value k-point, away from Γ, VASP relaxed 34 defect structures with PBEsol, and then, with r²SCAN+rVV10, the best at each charge that the defect held. A relaxation stops, often at its first step in the second functional, once it is predicted to gain under 4 meV more in the first or 8 meV in the second, and that gain is counted. One that runs out of steps may have up to 50 meV left. The size correction (after Kumagai and Oba) uses a static permittivity of 11.4 to 11.9 by axis. Of two sites it is on the one that is lowest at a charge of −3, by 0.11 eV in PBEsol. Its other charges were started only there, and on another site its levels may differ.", "At a charge of −1 or above, the vacancy's holes can bond the anions around it in many ways. So further starting structures brought those anions together, or moved one towards the empty site. The most promising new structures, if any, were also relaxed in r²SCAN+rVV10, and count where it finds them clearly lower. A still lower one isn't ruled out.", "The remaining notes are on the crystal's structure and ground state.", "The gap in r²SCAN+rVV10 is typically 20 to 30% too narrow, by our tests.", "With spin–orbit coupling a gap in r²SCAN+rVV10 is usually too narrow, so it needn't be nearer the real one than the gap without."], "structure": {"cell": {"a": 5.971, "c": 11.811}, "sites": [["Zn", "2a", 0, 0, 0], ["Ga", "2b", 0, 0, 0.5], ["Ga", "2c", 0, 0.5, 0.25], ["Te", "8g", 0.2327, 0.2645, 0.6335]], "relaxed_in": "r²SCAN+rVV10", "starting_structure": "a calculated one from the Materials Project"}, "values": {"host_band_gap_eV": 1.8, "stable_charges": null, "transition_levels": [{"charges": "0/-1", "above_valence_band_eV": null, "below_conduction_band_eV": null}, {"charges": "-1/-2", "above_valence_band_eV": null, "below_conduction_band_eV": null}, {"charges": "-2/-3", "above_valence_band_eV": 1.22, "below_conduction_band_eV": 0.59}], "formation_energy_with_fermi_level_at_valence_band_top_eV": {"+2": 1.88, "0": null, "-1": null, "-2": 3.18, "-3": 4.4}, "formation_energy_with_fermi_level_in_mid_gap_eV": 1.38, "growth_for_these_energies": {"favours_the_defect": "most", "chemical_potentials_from_elements_at_0_K_eV": {"Ga": -1.03}, "in_equilibrium_with": ["elemental Te", "solid ZnTe from the Materials Project"]}, "opposite_growth": {"chemical_potentials_from_elements_at_0_K_eV": {"Ga": -0.44}, "in_equilibrium_with": ["solid ZnTe from the Materials Project", "solid GaTe from the Materials Project"], "adds_to_formation_energy_eV": 0.59}, "unpaired_electrons": {"-1": 2, "-2": 1, "-3": 0}, "capture_of_a_carrier": {"charge_before": -2, "captures": "electron", "zero_phonon_line_eV": 0.59, "relaxation_energy_eV": 0.18, "mean_phonon_energy_meV": 16, "huang_rhys_factor": 10.8, "classical_barrier_to_nonradiative_capture_eV": 0.24, "emission_peak_if_radiative_eV": 0.41, "emission_width_at_300_K_eV": 0.23}}, "ground_state": {"method": "r²SCAN+rVV10", "program": "our DFT code", "energy_above_hull_meV_per_atom": 0, "magnetic_order": "none"}, "notes_on_the_results": {"notes": ["Aligned by the mean electrostatic potential, HSE06's valence-band top lies 0.21 eV below r²SCAN+rVV10's, and its conduction-band bottom 0.22 eV above r²SCAN+rVV10's, whose gap is 1.37 eV with the supercell's settings. These values leave out spin–orbit coupling, which narrows the ground state's gap by 0.27 eV. Unless it is said below, a deep level stays put while those edges move, so its depth changes by that edge's shift.", "The level (0/−1) isn't given: a further hole may well be held like the one before it, but this method can't show how deeply. The level (−1/−2) isn't settled, since if the localised hole comes out too deep, it comes out too near the valence band. The crossing (−1/−3) doesn't depend on that, and lies 0.95 eV above the valence-band top. At the level (−2/−3) the hole is localised on a pair of Te that were 3.93 Å apart, though it is at the point of spreading. Its energy is taken from the orbital that it empties, in the distorted cell with that orbital filled, since r²SCAN would spread it out, and moves with the valence-band top from r²SCAN to HSE06. At a charge of −1 the hole has a wide orbital made of the band's own states, so that hole's energy is counted from the valence-band top, and moves with it from r²SCAN to HSE06. It isn't clear whether one of its orbitals shifts with a band edge from r²SCAN to HSE06, which leaves its level (+3/+2) and its level (+2/+1) unsettled.", "At a charge of −3, its 4 nearest Te (at first 2.63 Å away) move about 0.2 Å inwards. At a charge of −1, with two unpaired electrons and 68% of the atoms' spin on four Te, its 4 nearest Te (at first 2.63 Å away) move by 0.1 to 0.4 Å inwards. At a charge of +1, one Te atom nearby moves 1.8 Å towards the site, and then has 2 Te at 2.88 Å and 1 Ga at 2.92 Å. At a charge of +2, with one unpaired electron and 82% of the atoms' spin on four Te, one Te atom nearby moves 2.6 Å, into the empty site, and then has 3 Te at 2.89 to 2.91 Å. At a charge of +3, one Te atom nearby moves 2.4 Å, into the empty site, and then has 3 Te at 2.84 to 2.88 Å. At a charge of −2 the defect has the localised hole. It is shared by two Te, which close from 3.93 to 3.65 Å and hold 36% and 25% of its orbital.", "At a charge of −2 the defect can capture an electron from the conduction-band bottom, which frees 0.59 eV. The atoms then move, by 4.5 amu^½ Å in mass-weighted distance, and give 0.18 eV to phonons, so the emission peaks at 0.41 eV. Of that relaxation, 0.02 eV is the correction for the cell's size, mostly for the ions' polarisation beyond it. The motion and its forces are only those within the cell. By the forces that set off that motion, the phonons' mean energy is 16 meV, and so the Huang–Rhys factor is 11. That makes the band 0.13 eV wide at half its height in the cold, and 0.23 eV at 300 K. The two states' parabolas cross 0.24 eV up, which is the classical barrier to capture without light. Any error in HSE06's gap passes into these energies. Stiff modes rule the phonons' mean energy, so the Huang–Rhys factor is a lower bound. In our tests in GaN, this method's emission peaks were 0.15 to 0.9 eV too low.", "These further numbers aren't settled. By r²SCAN+rVV10's own states, at +3, +2, +1, 0, −1, −2 and −3, without the trapped one, (0/−1) lies 0.01 eV inside the valence band. A carrier in a wide orbital is counted from its band edge there, and moves with it from r²SCAN to HSE06. The energy of so spread a hole depends on the cell. At its one k-point, the perfect crystal's highest filled level lies 0.14 eV below the valence-band top.", "The energy at a charge of +3 turns on whether one of its orbitals shifts with a band edge from r²SCAN to HSE06, so neither that nor its levels are settled. With the Fermi level at the conduction-band bottom, Zn on Ga's site and a distant vacancy of Zn together cost 1.1 eV less, so there this vacancy may turn into such a pair. Whether a charge more positive than 0 is stable isn't known, since that turns on an energy that this method can't give.", "These numbers aren't settled, and are only for information. The charges that came out stable are +3, +2, +1, −1, −2 and −3. With the Fermi level at the valence-band top, the formation energy came out at 1.76 eV at a charge of +3, 2.07 eV at +1, 2.46 eV or less at 0 and 2.51 eV at −1. A bound isn't a run's energy, but that of the next charge with a weakly bound carrier added. Counted from the valence-band top, the runs put the level (+3/+2) at 0.12 eV, the level (+2/+1) at 0.19 eV, the level (+1/−1) at 0.22 eV and the level (−1/−2) at 0.67 eV.", "With the Fermi level less than 0.34 eV below the conduction-band bottom its energy is below zero, so it would form until it had pushed the Fermi level back.", "The size correction reaches 1.6 eV, so the energy at a charge of −3 is less sure. Each charge's spin was chosen at a k-point that splits degenerate levels, and in PBEsol unless another came close there, so a higher one may be the true one. At a charge of +2 and +3 it has in effect become Te on Ga's site beside a vacancy of Te. No barrier to that change was calculated, so a plain vacancy may persist, with other levels. Only the nearest neighbours are listed, so longer bonds may be left out."]}, "run_times": {"this_property": ["Our DFT code, r²SCAN single point, 2 runs (7 atoms): 6 s (4×4×4 k-mesh) and 13 s (200 k-points) on 4 vCPUs.", "Our DFT code, r²SCAN single point with band energies, 2 runs (7 atoms, 4×4×4 k-mesh): 8 s (bands at 27 k-points) and 18 s (bands at 62 k-points) on 4 vCPUs.", "Our DFT code, HSE06 single point with band energies (7 atoms, 75 k-points, bands at 4 k-points): 1.8 min on 16 vCPUs (AMD EPYC).", "Our DFT code, r²SCAN single point with band energies (7 atoms, 5×5×5 k-mesh, bands at 4 k-points): 9 s on 4 vCPUs (AMD EPYC).", "Our DFT code, r²SCAN DFPT Γ-point phonons, permittivity and Born charges with their ground state (7 atoms, 75 k-points, 7×7×7 k-mesh for the density and further k-points of its own for the field's response): 65 s on 16 vCPUs (AMD EPYC).", "pydefect, finite-size charge corrections, 43 runs: 2 to 4 s each on 4 vCPUs, summing to 2.1 min.", "Its runs, timed or not, include those on the perfect crystal, and any on an element, but not those behind its hull of competing phases."]}}